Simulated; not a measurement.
{"formula": "AgAlTeSe", "space_group": "Cc", "property": "second-order optical susceptibility", "method": {"name": "r²SCAN perturbation theory to third order, for the electrons at low frequency with the ions held, on the structure from r²SCAN+rVV10", "program": "The DFT code, with our own scripts for the figures over directions", "known_error": "In our tests on 17 crystals with gaps over 1.5 eV in r²SCAN, a main entry was typically 15% from the one measured with infrared light and at worst 3 times it, in NaNO₂, and small entries were far rougher."}, "notes": ["The response has local fields but no excitons, and keeps r²SCAN's own gap, which is about 1.7 eV on its k-mesh, though a mesh can miss the band edges.", "d is half of χ⁽²⁾, in Voigt's notation with x along a, y along b and z normal to both. Symmetry, and Kleinman's at low frequency, gives the entries that aren't listed, and all change sign in the inverted crystal.", "A powder's d is Kurtz and Perry's root mean square over orientations, which ignores phase matching. The largest d is a size, without its sign.", "The values leave out spin–orbit coupling.", "The remaining notes are on the crystal's structure and ground state.", "r²SCAN+rVV10 puts Cu's and Ag's filled d levels too high, so such a compound's gap is typically 0.6 to 1.1 eV too narrow, and can close."], "values": {"powder_d_pm_per_V": 23.8, "largest_d_with_pump_and_harmonic_polarised_alike_pm_per_V": 42.9, "light_polarised_for_that_d": "at θ = 52° from z and φ = 0° from x", "d_pm_per_V": {"d32": 26.1, "d31": -25.0, "d13": -11.3, "d11": -8.88, "d12": -4.32, "d33": 1.09}, "refractive_indices_for_light_polarised": {"at θ = 20° from z and φ = 180° from x": 2.593, "along b": 2.647, "at θ = 70° from z and φ = 0° from x": 2.652}, "miller_ratio_pm_per_V": 0.115}, "structure": {"cell": {"a": 8.705, "b": 8.71, "c": 7.09, "beta": 126.13}, "sites": [["Ag", "4a", 0, 0.1357, 0], ["Al", "4a", 0.023, 0.3859, 0.4986], ["Te", "4a", 0.1528, 0.1362, 0.7495], ["Se", "4a", 0.1247, 0.3927, 0.2487]], "relaxed_in": "r²SCAN+rVV10", "starting_structure": "a calculated one from the Open Quantum Materials Database"}, "ground_state": {"method": "r²SCAN+rVV10", "program": "dft", "energy_above_hull_meV_per_atom": 25, "magnetic_order": "none"}, "notes_on_the_results": {"notes": ["Miller's ratio is the powder's d over the cube of the mean linear susceptibility. The run bounds its own numerical error at 0.04 pm/V in an entry of d."]}, "run_times": {"this_property": ["r²SCAN DFPT Raman tensors and χ⁽²⁾ with their ground state (8 atoms, 4×4×4 k-mesh, 448-point k-mesh for the density and further k-points of its own for the field's response): 8.7 min on 16 vCPUs (AMD EPYC)."]}}